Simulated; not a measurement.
{"formula": "BaPd2InGa", "space_group": "P4/nmm", "property": "relaxed structure and formation energy", "method": {"name": "r²SCAN", "program": "dft", "known_error": "On alloys and other crystals with few anions or none in our tests, it missed measured formation enthalpies by 0.05 eV per atom and volumes by 1.5% on average. Its competing phases and elements may have used any of our builds. Put on one zero, their energies agreed within 0.13 meV per atom in nine of ten, but about one magnetic run in fifty ended in another state."}, "notes": ["A learned potential took the relaxation's first steps, and DFT finished it. No distortion of lower symmetry was looked for, except any that an order of spins or orbitals brings, so the crystal may be unstable against one.", "The hull is built from a list of measured and predicted phases of these elements, in the same method. Most of those were relaxed by a learned potential and then loosely by DFT, which in a few left the potential's cell as it was.", "In our tests the cohesive energies of 22 transition metals missed by 0.4 eV per atom on average, and a compound carries its elements' errors in proportion.", "The states at the Fermi level are averaged over about 0.1 eV.", "A label such as Pd1 counts that element's sites, in the structure's order.", "Our list of phases has no other structure of this formula, so none was compared."], "structure": {"origin_choice": 2, "cell": {"a": 4.779, "c": 10.13}, "sites": [["Ba", "2c", 0.25, 0.25, 0.2477], ["Pd", "2a", 0.75, 0.25, 0], ["Pd", "2c", 0.25, 0.25, 0.5974], ["In", "2c", 0.25, 0.25, 0.8724], ["Ga", "2b", 0.75, 0.25, 0.5]], "relaxed_in": "r²SCAN", "before_relaxation": {"source": "a calculated one from the Open Quantum Materials Database", "space_group": "P4/nmm", "origin_choice": 2, "cell": {"a": 4.78, "c": 10.435}, "sites": [["Ba", "2c", 0.25, 0.25, 0.2496], ["Pd", "2a", 0.75, 0.25, 0], ["Pd", "2c", 0.25, 0.25, 0.6034], ["In", "2c", 0.25, 0.25, 0.8722], ["Ga", "2b", 0.75, 0.25, 0.5]]}}, "values": {"formation_energy_eV_per_atom": -0.665, "energy_above_hull_meV_per_atom": 75, "cohesive_energy_eV_per_atom": 3.76, "band_gap_eV": 0.0, "states_at_fermi_level_per_eV_per_atom": 0.55, "unenhanced_sommerfeld_coefficient_mJ_per_K2_per_mol_of_atoms": 1.29, "density_g_per_cm3": 7.68, "volume_Å3_per_atom": 23.13, "magnetic_order": "none", "dimensions_of_bonding": 3, "is_polar": false, "nearest_neighbours_Å": {"Pd–Ga": 2.59, "Pd–In": 2.72, "Ba–Pd": 3.46}, "neighbours": {"Ba": "9 Pd (4 at 3.46, 1 at 3.54 and 4 at 3.73 Å), 4 Ga at 3.50 Å and 5 In (4 at 3.59 and 1 at 3.80 Å)", "Pd1": "4 In at 2.72 Å, 4 Pd at 3.38 Å and 4 Ba at 3.46 Å", "Pd2": "4 Ga at 2.59 Å, 1 In at 2.79 Å and 5 Ba (1 at 3.54 and 4 at 3.73 Å)", "In": "5 Pd (4 at 2.72 and 1 at 2.79 Å) and 5 Ba (4 at 3.59 and 1 at 3.80 Å)", "Ga": "4 Pd at 2.59 Å, 4 Ga at 3.38 Å and 4 Ba at 3.50 Å"}, "lowest_mixture_of_other_formulas": [{"formula": "BaPd3Ga2", "space_group": "Imma", "share_of_atoms": 0.6, "formation_energy_eV_per_atom": -0.776, "structure_is_from": "our own calculations"}, {"formula": "BaPdIn2", "space_group": "Cmcm", "share_of_atoms": 0.4, "formation_energy_eV_per_atom": -0.685, "structure_is_from": "the Materials Project"}], "energy_above_that_mixture_meV_per_atom": 75}, "notes_on_the_results": {"notes": ["The formation energy is relative to bcc Ba, fcc Pd (ferromagnetic in r²SCAN, unlike the real metal; the moments lower that metal by about 10 meV per Pd atom), tetragonal In and α-Ga.", "No lower state came from starting with parallel spins."]}, "run_times": {"relaxation_and_ground_state": ["The learned potential PET-MAD, first guess at the structure, which DFT may not use (10 atoms): 14 s on 4 vCPUs (Intel Xeon).", "r²SCAN single point, 5 runs (10 atoms): from 12 s (144 k-points, light settings) to 52 s (384 k-points) on 4 vCPUs (Intel Xeon), summing to 2.2 min.", "r²SCAN relaxation (10 atoms, 192 k-points, 6 steps): 7 s on 16 vCPUs (AMD EPYC).", "r²SCAN single point with band energies (10 atoms, 192 k-points, bands at 121 k-points): 12 s on 16 vCPUs (AMD EPYC).", "Together these used 15 vCPU-minutes."]}}